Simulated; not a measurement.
{"material": "amorphous La₀.₉Mg₀.₁O₁.₄₅ on GaN", "family": "amorphous insulators on GaN and silicon carbide", "design": {"channel": "GaN", "host": "La", "guest": "Mg", "share": 0.1, "nitrogen": 0}, "what": "one cell of amorphous La₀.₉Mg₀.₁O₁.₄₅", "formula": "La34Mg4O55", "method": "Quenched from the melt with the learned potential PET-MAD, which also gave the vibrations, and relaxed with its cell in r²SCAN (our DFT code). The gap with vibrations is from one snapshot, so its difference from the gap at rest is noisy. A gap is at Γ. It passes over one filled level for every 20 anions, and up to as many empty ones that are spread over fewer than ten atoms. The optical permittivity is from r²SCAN in VASP.", "check_against_measurements": {"summary": "Barriers for holes were compared with 18 photoemission values from three groups, mostly of simple oxides on GaN. A change of insulator within one group's values was 0.63 eV off, against 1.03 eV for predicting no change, but among the metal oxides alone it was hardly better than predicting no change. Barriers for electrons failed the same check (1.6 eV off, no better than no change), and oxynitrides, the interface's own dipole and the other properties are unchecked.", "properties": {"barrier for holes": {"bar": "missed, with an error in a change of 0.63 eV, where 0.5 was allowed and predicting no change gives 1.03", "least_change_taken_as_resolved": "0.65 eV"}}, "failed": {"barrier for electrons": "an error in a change of 1.63 eV, against a bar of 0.50 and 1.60 for predicting no change"}}, "known_limit": "Against 12 measured cases on GaN and SiC, ten of this method's conduction edges were within about 0.8 eV, as often high as low. MgO's was about 3 eV too low, and that of an oxide of Al and Ti 1.5 eV too high. So a change in the barrier for electrons between insulators was no better than predicting none.", "caveats": ["By our own rule, a cell is partly crystallised if its cations' strongest Bragg peak is over half a perfect crystal's. Glassy ones have 0.15 to 0.4 of it, and some lie between.", "The hybrid's gaps of these glasses can miss those of real films by about 2 eV either way. Silica's is 9.9 eV against a measured 8.9 (Afanas'ev and Stesmans, 2000), and MgO's barriers on GaN are 2.3 eV for holes and 0.1 for electrons, against a measured 1.2 and 2.8 (Supardan and colleagues, 2019)."], "quench_ps": 13.8, "partly_crystallised": true, "density_g_cm3": 5.895, "optical_permittivity_zz": 4.119, "gap_ev": {"r2scan": 3.669, "hse06": 4.639, "dielectric_dependent_pbe0": 5.311, "dielectric_dependent_pbe0_with_vibrations": 4.995}, "cations": {"La": {"anions_around": 6.206, "median_bond_angstrom": 2.452}, "Mg": {"anions_around": 4.0, "median_bond_angstrom": 1.974}}, "largest_force_left_ev_angstrom": 0.053, "structure_from_learned_potential": {"lattice_angstrom": [[11.678, 0.0, 0.0], [0.0, 11.678, 0.0], [0.0, 0.0, 11.678]], "sites_fractional": [["La", 0.1411, 0.485, 0.1871], ["La", 0.0218, 0.9837, 0.439], ["O", 0.9454, 0.5004, 0.2725], ["La", 0.1486, 0.9388, 0.1628], ["O", 0.85, 0.405, 0.5533], ["O", 0.7264, 0.6492, 0.8447], ["O", 0.4715, 0.2905, 0.2975], ["La", 0.2616, 0.714, 0.6841], ["O", 0.1856, 0.1008, 0.8413], ["La", 0.6069, 0.2136, 0.8736], ["O", 0.2055, 0.5702, 0.3717], ["O", 0.0952, 0.8151, 0.3077], ["La", 0.7006, 0.9267, 0.3977], ["Mg", 0.1434, 0.7237, 0.4393], ["O", 0.6849, 0.2238, 0.676], ["O", 0.4704, 0.6327, 0.8806], ["O", 0.1274, 0.3245, 0.3531], ["O", 0.4925, 0.55, 0.3795], ["O", 0.2209, 0.3472, 0.8528], ["O", 0.3153, 0.04, 0.626], ["La", 0.3357, 0.4527, 0.4792], ["O", 0.9946, 0.6503, 0.4706], ["La", 0.6187, 0.5661, 0.9889], ["O", 0.2829, 0.3445, 0.1525], ["La", 0.3915, 0.4578, 0.7978], ["O", 0.8805, 0.852, 0.4308], ["La", 0.7655, 0.4677, 0.7336], ["O", 0.8357, 0.121, 0.8877], ["O", 0.0357, 0.3338, 0.0466], ["Mg", 0.2777, 0.9282, 0.5072], ["La", 0.7085, 0.5012, 0.4063], ["La", 0.0328, 0.4621, 0.4837], ["La", 0.8502, 0.462, 0.1014], ["La", 0.8897, 0.7377, 0.9363], ["O", 0.6922, 0.5933, 0.5826], ["O", 0.3284, 0.0863, 0.1242], ["La", 0.5286, 0.7146, 0.5346], ["O", 0.4228, 0.2258, 0.7713], ["O", 0.1275, 0.8572, 0.5766], ["La", 0.5062, 0.1451, 0.5912], ["La", 0.2862, 0.1947, 0.3038], ["La", 0.862, 0.7266, 0.6015], ["O", 0.2219, 0.8459, 0.8345], ["O", 0.7363, 0.6827, 0.3449], ["O", 0.744, 0.8921, 0.9154], ["La", 0.0778, 0.9592, 0.7458], ["O", 0.6406, 0.4152, 0.1405], ["O", 0.3174, 0.8404, 0.1459], ["O", 0.5834, 0.4114, 0.8583], ["O", 0.8541, 0.4004, 0.9025], ["O", 0.3102, 0.7619, 0.48], ["La", 0.648, 0.223, 0.2329], ["La", 0.3229, 0.7168, 0.9823], ["Mg", 0.902, 0.2528, 0.9627], ["O", 0.8801, 0.0932, 0.3511], ["O", 0.2966, 0.5874, 0.1353], ["O", 0.2362, 0.5898, 0.8411], ["O", 0.958, 0.8713, 0.0853], ["O", 0.7771, 0.3204, 0.3432], ["La", 0.4513, 0.4542, 0.1931], ["La", 0.9219, 0.7178, 0.2723], ["La", 0.9658, 0.243, 0.2494], ["La", 0.2074, 0.2191, 0.0115], ["Mg", 0.654, 0.7349, 0.2068], ["O", 0.572, 0.0288, 0.7674], ["O", 0.9408, 0.5806, 0.7358], ["O", 0.5191, 0.6656, 0.1384], ["O", 0.7769, 0.6564, 0.1009], ["O", 0.5254, 0.8247, 0.3621], ["O", 0.9181, 0.8495, 0.7588], ["O", 0.824, 0.2269, 0.1104], ["O", 0.3576, 0.2615, 0.524], ["La", 0.8029, 0.0075, 0.0634], ["La", 0.3668, 0.7147, 0.2889], ["La", 0.7784, 0.0069, 0.7398], ["La", 0.4841, 0.9621, 0.1223], ["O", 0.6023, 0.1147, 0.0562], ["O", 0.4032, 0.5632, 0.6291], ["O", 0.6866, 0.8494, 0.6049], ["O", 0.639, 0.1158, 0.4391], ["O", 0.0098, 0.5844, 0.0284], ["O", 0.6843, 0.9055, 0.1943], ["La", 0.369, 0.9948, 0.8127], ["La", 0.8082, 0.2127, 0.5155], ["O", 0.948, 0.0726, 0.6144], ["La", 0.5903, 0.8025, 0.8127], ["O", 0.4595, 0.8757, 0.9497], ["La", 0.2295, 0.234, 0.6831], ["La", 0.0659, 0.4828, 0.862], ["O", 0.1817, 0.4216, 0.6139], ["O", 0.4297, 0.8161, 0.6911], ["O", 0.0986, 0.1263, 0.1714], ["O", 0.2201, 0.017, 0.3752]]}, "structure_after_r2scan": {"lattice_angstrom": [[11.732, 0.116, -0.227], [0.116, 11.916, -0.13], [-0.227, -0.13, 11.492]], "sites_fractional": [["La", 0.14, 0.4899, 0.1771], ["La", 0.022, 0.9655, 0.4604], ["O", 0.9499, 0.5329, 0.2817], ["La", 0.1478, 0.9418, 0.1728], ["O", 0.9305, 0.368, 0.6257], ["O", 0.7138, 0.6345, 0.8444], ["O", 0.4769, 0.2825, 0.2862], ["La", 0.2394, 0.7177, 0.6719], ["O", 0.2076, 0.1021, 0.8196], ["La", 0.6085, 0.2255, 0.8872], ["O", 0.2151, 0.5642, 0.3532], ["O", 0.0878, 0.8114, 0.311], ["La", 0.6923, 0.9162, 0.4046], ["Mg", 0.1558, 0.7053, 0.4163], ["O", 0.689, 0.2725, 0.6692], ["O", 0.4721, 0.6284, 0.876], ["O", 0.122, 0.3239, 0.3564], ["O", 0.4938, 0.5563, 0.3737], ["O", 0.2154, 0.342, 0.8484], ["O", 0.3658, 0.0511, 0.5902], ["La", 0.3453, 0.4591, 0.4717], ["O", 0.0604, 0.658, 0.5396], ["La", 0.6163, 0.5524, 0.992], ["O", 0.2638, 0.3323, 0.1528], ["La", 0.3756, 0.4595, 0.7986], ["O", 0.8777, 0.8412, 0.4397], ["La", 0.7739, 0.4579, 0.7244], ["O", 0.8161, 0.1177, 0.8932], ["O", 0.0178, 0.3379, 0.0209], ["Mg", 0.2895, 0.9358, 0.4936], ["La", 0.6961, 0.5158, 0.3707], ["La", 0.0381, 0.4609, 0.488], ["La", 0.8556, 0.4584, 0.1097], ["La", 0.8856, 0.7223, 0.9292], ["O", 0.7179, 0.5745, 0.5669], ["O", 0.3084, 0.0846, 0.1309], ["La", 0.5217, 0.7132, 0.5397], ["O", 0.4267, 0.2645, 0.7429], ["O", 0.1616, 0.9119, 0.6089], ["La", 0.5217, 0.1734, 0.5824], ["La", 0.2922, 0.1997, 0.3117], ["La", 0.8659, 0.7169, 0.6041], ["O", 0.2172, 0.8426, 0.8406], ["O", 0.7274, 0.6984, 0.3353], ["O", 0.7431, 0.8845, 0.9151], ["La", 0.0713, 0.9639, 0.777], ["O", 0.6546, 0.4294, 0.1789], ["O", 0.3146, 0.8407, 0.1441], ["O", 0.499, 0.3889, 0.9599], ["O", 0.7711, 0.3814, 0.9209], ["O", 0.3041, 0.7662, 0.4694], ["La", 0.6649, 0.2278, 0.2494], ["La", 0.3268, 0.7218, 0.9745], ["Mg", 0.8802, 0.2508, 0.9661], ["O", 0.9048, 0.0926, 0.3594], ["O", 0.3017, 0.5746, 0.1198], ["O", 0.225, 0.592, 0.8344], ["O", 0.9469, 0.8571, 0.0918], ["O", 0.8092, 0.3311, 0.3702], ["La", 0.4416, 0.4223, 0.154], ["La", 0.9136, 0.7323, 0.254], ["La", 0.9789, 0.2217, 0.2498], ["La", 0.1908, 0.21, 0.9997], ["Mg", 0.6579, 0.7439, 0.1858], ["O", 0.5752, 0.0602, 0.7623], ["O", 0.928, 0.5868, 0.7602], ["O", 0.52, 0.6815, 0.1216], ["O", 0.7763, 0.6508, 0.0966], ["O", 0.5146, 0.8341, 0.3751], ["O", 0.9182, 0.8396, 0.7585], ["O", 0.8219, 0.2345, 0.1239], ["O", 0.3559, 0.2674, 0.4998], ["La", 0.806, 0.0035, 0.0657], ["La", 0.3814, 0.7059, 0.2758], ["La", 0.7692, 0.9922, 0.7416], ["La", 0.4767, 0.9732, 0.1188], ["O", 0.5995, 0.1224, 0.0666], ["O", 0.4037, 0.5709, 0.6245], ["O", 0.6811, 0.8335, 0.6173], ["O", 0.6613, 0.1153, 0.4412], ["O", 0.0068, 0.5766, 0.0267], ["O", 0.6825, 0.9094, 0.1949], ["La", 0.3756, 0.9857, 0.7781], ["La", 0.832, 0.2142, 0.5351], ["O", 0.9343, 0.0573, 0.6297], ["La", 0.5879, 0.7871, 0.8221], ["O", 0.46, 0.8857, 0.9443], ["La", 0.24, 0.2366, 0.6653], ["La", 0.0697, 0.4781, 0.8502], ["O", 0.1991, 0.426, 0.6103], ["O", 0.424, 0.812, 0.6899], ["O", 0.0498, 0.1025, 0.1001], ["O", 0.1989, 0.0267, 0.366]]}, "run_times": ["r²SCAN and HSE06 on the channel's crystal in our DFT code (4 atoms): 11 s on 16 vCPUs (Intel Xeon).", "melt, quench and vibrations of the glass with PET-MAD, 6 runs (93 atoms): 1,306 to 1,490 s each on 4 vCPUs (AMD EPYC, Intel Xeon).", "r²SCAN relaxation of the glass in our DFT code, 6 runs (93 atoms): 139 to 777 s each on 16 vCPUs (AMD EPYC).", "levels of the glass in our DFT code, once with HSE06 and twice with dielectric-dependent PBE0, 6 runs (93 atoms): 249 to 1,548 s each on 16 vCPUs (AMD EPYC, Intel Xeon).", "melt and quench of the insulator on the channel with PET-MAD, 10 runs (275 atoms): 1,322 to 2,074 s each on 16 vCPUs (AMD EPYC).", "r²SCAN relaxation of the stack in our DFT code, 10 runs (365 atoms): 658 to 1,052 s each on 16 vCPUs (AMD EPYC, Intel Xeon)."]}